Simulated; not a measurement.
{"formula": "NpS2Cl2", "space_group": "C2/m", "property": "relaxed structure and formation energy", "method": {"name": "r²SCAN+rVV10", "program": "dft", "known_error": "On compounds of Pa to Cm in our tests, with or without rVV10, it missed over 50 measured formation enthalpies by 0.07 to 0.08 eV per atom and 147 volumes by 2.2% on average."}, "notes": ["A learned potential took the relaxation's first steps, and DFT finished it. No distortion of lower symmetry was looked for, except any that an order of spins or orbitals brings, so the crystal may be unstable against one.", "The values with spin–orbit coupling rest on a further run, with no atom moved and the spins started along c. All the others leave it out. With Pa to Cm we haven't tested the coupling's effect on the formation energy against measurement, and it can differ much between functionals and between programs.", "The hull is built from a list of measured and predicted phases of these elements, in the same method. Most of those were relaxed by a learned potential and then loosely by DFT, which in a few left the potential's cell as it was.", "In our tests the cohesive energies of Th to Cm missed by up to 1 eV per atom.", "A label such as S1 counts that element's sites, in the structure's order.", "Our list of phases has no other structure of this formula, so none was compared.", "A partly filled 5f shell has several states in r²SCAN, and a calculation can end in one that is up to 0.1 eV per atom above the lowest, with another gap and another ranking of the magnetic orders.", "The moments on neptunium are the spins alone, without the orbital moment, which opposes the spin and is usually as large or larger. The real moments on neptunium, and their order, may be quite different, or they may vanish.", "Neptunium has no stable isotope, so this crystal is radioactive.", "Its gap is called direct or indirect in the zone of the magnetic cell, which is twice as large as the crystal's primitive cell and folds its bands. r²SCAN puts the filled 5f levels of neptunium too high and the empty ones too low, so the real gap may be much wider than r²SCAN's, as it was by 1.5 to 2 eV in our tests of three dioxides.", "r²SCAN+rVV10 can choose the wrong magnetic order, or give one to a crystal that really has none."], "caution": "Some of these results are doubtful; see the notes after them.", "values": {"formation_energy_eV_per_atom": -1.672, "energy_above_hull_meV_per_atom": 58, "cohesive_energy_eV_per_atom": 4.41, "band_gap_eV": 0.98, "gap_is_direct": false, "least_direct_gap_eV": 1.03, "density_g_per_cm3": 4.69, "volume_Å3_per_atom": 26.37, "magnetic_order": "antiferromagnetic", "kind_of_order_is_decided_in_this_method": true, "net_moment_μB_per_formula_unit": 0.0, "formation_energy_with_spin_orbit_eV_per_atom": -1.658, "band_gap_with_spin_orbit_eV": 0.96, "dimensions_of_bonding": 2, "is_polar": false, "nearest_neighbours_Å": {"S–S": 2.05, "Np–Cl": 2.71}, "neighbours": {"Np": "4 Cl (2 at 2.71 and 2 at 2.77 Å) and 4 S (2 at 2.76 and 2 at 2.77 Å)", "S1": "1 S at 2.05 Å and 2 Np at 2.76 Å", "S2": "1 S at 2.05 Å and 2 Np at 2.77 Å", "Cl": "2 Np at 2.71 and 2.77 Å (103° apart)"}, "shortest_distances_of_other_pairs_Å": {"Np–Np": 3.77}, "lowest_mixture_of_other_formulas": [{"formula": "NpCl3", "space_group": "P6_3/m", "share_of_atoms": 0.533, "formation_energy_eV_per_atom": -2.533, "structure_is_from": "the Materials Project"}, {"formula": "NpS3", "space_group": "P2_1/m", "share_of_atoms": 0.267, "formation_energy_eV_per_atom": -1.421, "structure_is_by_analogy": true}, {"formula": "S", "share_of_atoms": 0.2}], "energy_above_that_mixture_meV_per_atom": 58}, "structure": {"cell": {"a": 6.743, "b": 12.81, "c": 6.656, "beta": 113.45}, "sites": [["Np", "4g", 0, 0.1473, 0], ["S", "4i", 0.1297, 0, 0.3303], ["S", "4i", 0.3264, 0, 0.1623], ["Cl", "8j", 0.2351, 0.2002, 0.7565]], "relaxed_in": "r²SCAN+rVV10", "before_relaxation": {"source": "a calculated one from the Alexandria database", "space_group": "C2/m", "cell": {"a": 6.989, "b": 12.408, "c": 7.385, "beta": 107.53}, "sites": [["Np", "4g", 0, 0.1521, 0], ["S", "4i", 0.0982, 0, 0.2876], ["S", "4i", 0.2968, 0, 0.1333], ["Cl", "8j", 0.2431, 0.2031, 0.7791]]}}, "notes_on_the_results": {"notes": ["Through its 4 S and 4 Cl, Np shares a face with 1 Np, and edges with 2 Np.", "The strongest bonds, judged by their lengths, form layers, and the shortest contact between those is S–S at 3.36 Å.", "The formation energy is relative to α-Np, orthorhombic S₈ and Cl₂ molecules.", "In its magnetic order, a distortion strains the crystal by up to 0.2% and shifts atoms by up to 0.04 Å, which is averaged out in the structure that is given."]}, "run_times": {"relaxation_and_ground_state": ["The learned potential PET-OMat, first guess at the structure, which DFT may not use (10 atoms): 8 s on 4 vCPUs (Intel Xeon).", "r²SCAN+rVV10 single point, 17 runs: from 36 s (10 atoms, 48 k-points, spin-polarised, light settings) to 9.3 min (20 atoms, 24 k-points, spin-polarised, light settings) on 4 vCPUs, summing to 35 min.", "r²SCAN+rVV10 single point, 10 runs (spin-polarised): from 14 s to 1.8 min (both of those: 20 atoms, 24 k-points, light settings) on 16 vCPUs, summing to 8.6 min.", "r²SCAN+rVV10 single point (20 atoms, 54 k-points, spin-polarised, light settings): 11 s on one H100 GPU.", "r²SCAN+rVV10 relaxation, 5 runs (spin-polarised): from 66 s (10 atoms, 80 k-points, 2 steps) to 11 min (20 atoms, 96 k-points, 4 steps) on 16 vCPUs (AMD EPYC), summing to 17 min.", "r²SCAN+rVV10 relaxation, 2 runs (20 atoms, spin-polarised): 42 s (96 k-points, 2 steps) and 67 s (24 k-points, 13 steps) on one H100 GPU.", "r²SCAN+rVV10 single point with band energies (20 atoms, 96 k-points, bands at 144 k-points, spin-polarised): 34 s on one H100 GPU.", "r²SCAN+rVV10 single point with band energies, 2 runs (20 atoms, spin-polarised): 95 s (32 k-points, bands at 14 k-points) and 2.9 min (96 k-points, bands at 30 k-points) on 16 vCPUs (AMD EPYC).", "r²SCAN+rVV10+SOC single point with band energies (20 atoms, 32 k-points, bands at 14 k-points): 8.4 min on 16 vCPUs (AMD EPYC).", "Together these used 13 vCPU-hours and 2.6 min of an H100."]}}